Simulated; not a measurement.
{"material": "P6₃/mmc CrSb(0001) on Pm-3m TbHg(110)", "family": "joints between two conductors", "design": {"substrate": "TbHg", "film": "CrSb", "fit": 1}, "method": "One abrupt interface between two stoichiometric slabs in vacuum, at 0 K, with the film strained to the substrate. Indices are on the axes of each space group's standard setting. Each crystal was relaxed beforehand in r²SCAN+rVV10 in VASP. The learned potential PET-MAD ranked its faces and endings, and with D3 chose the arrangement, and but for magnetic metals and some other magnets set the film's thinning and inner displacements and each slab's far face, which DFT holds as they are. r²SCAN+rVV10 in our DFT code (PAW, 480 eV, dipole correction) relaxed up to 6 Å on each side of the interface, and the same atoms of each slab alone, for up to three pairs of endings. The values are those of the pair with the highest work of separation less the cost of its two cuts, which is the potential's less what the bare slabs gain in DFT.", "check_against_measurements": {"summary": "The works were compared with published values for 30 pairs. The 6 pairs of solid elements, whose values rest on estimated surface energies, were 0.27 J/m² off (root mean square), but the 24 of a metal on a carbide, nitride or boride, mostly measured as liquid drops and then raised by 28% (the median by which the solid metals' calculated surface energies exceed their liquids' measured surface tensions), were 1.3 J/m² too high on average, and their differences hardly beat predicting none (1.15 against 1.26 J/m²). The work functions of 41 faces, nearly all of elements, were 0.31 eV off, and 0.11 eV too low on average. Works between other compounds, and the distance, are unchecked. About a fifth of the library was added after this comparison: most of its magnets, ordered alloys and semimetals, every crystal of over 24 atoms, and those with Pr, Nd or a noble gas.", "properties": {"work of separation": {"bar": "missed, with an error in a change of 1.18 J/m², against a bar of 0.45 and 1.44 for predicting no change", "least_change_taken_as_resolved": "1.45 J/m²"}, "contact potential": {"bar": "missed, with an error in a change of 0.41 eV, against a bar of 0.30 and 0.82 for predicting no change", "least_change_taken_as_resolved": "0.45 eV"}}}, "known_limit": "Where our DFT code holds a lanthanide's 4f shell in the core, it uses pslibrary's PAW files with an added f projector. That projector was set by agreement with VASP, so a repeat in VASP isn't wholly independent.", "warnings": ["r²SCAN often makes a magnetic metal's moments too large, as it may CrSb's.", "The 4f electrons of Tb are held in the core, as for a trivalent atom, by pslibrary's PAW files with an added f projector that was set by agreement with VASP.", "Nothing tests how far the two crystals would react in time, or whether this interface could be grown. Other faces, endings or oxygen contents can give very different values."], "substrate": {"formula": "TbHg", "space_group": "Pm-3m", "lattice_lengths_A": [3.695, 3.695, 3.695], "face": "(110)", "cells_in_the_ending": 1, "outer_planes_before_relaxing": "TbHg, TbHg at 2.6 Å", "on_the_relaxed_bare_face": "each element's outermost atom lies at a depth of 0.0 Å for Tb and 0.1 Å for Hg", "bare_work_function_eV": 3.71}, "film": {"formula": "CrSb", "space_group": "P6_3/mmc", "lattice_lengths_A": [4.161, 4.161, 5.501], "face": "(0001)", "cells_in_the_ending": 1, "outer_planes_before_relaxing": "Sb, Cr at 1.4 Å, Sb at 2.8 Å", "on_the_relaxed_bare_face": "each element's outermost atom lies at a depth of 0.0 Å for Sb and 1.1 Å for Cr", "space_group_note": "The group is that without the spins. The cell was relaxed in a magnetic order of lower symmetry.", "note": "The lattice lengths are the unstrained crystal's, and the bare levels the strained film's.", "bare_work_function_eV": 4.69}, "fit": "5 cells of CrSb(0001) on 4 of TbHg(110), with [1-100] along [001], in 77.2 Å² and 90 atoms; the film is strained by +2.5% and +0.5% in the plane and −1.6% along its normal", "values": {"work_of_separation_J_per_m2": 2.29, "shortest_distance_across_A": 2.82, "contact_potential_eV": 0.97}, "standard_errors": {}, "definitions": {"work_of_separation_J_per_m2": "The energy to part the interface into two relaxed slabs, with the film still strained.", "shortest_distance_across_A": "The shortest distance between an atom of the substrate and one of the film.", "contact_potential_eV": "The film's work function less the substrate's, on the bare faces that join."}, "search": ["the learned potential PET-MAD, with D3's dispersion, relaxed 32 placings of 2 pairs of endings, and has a work of separation of 2.29 J/m² for this one", "TbHg ends, before relaxing and in one cell of its face, in TbHg, TbHg at 2.6 Å", "CrSb ends, before relaxing and in one cell of its face, in Sb, Cr at 1.4 Å, Sb at 2.8 Å", "the potential has no spin, and was given Y in place of Tb and V in place of Cr", "in the search, magnetic CrSb kept its bulk's structure throughout"], "other_endings": ["in the same DFT with CrSb ending in Cr, Sb at 1.4 Å, Cr at 2.8 Å, which ranks 0.40 J/m² behind: contact potential −0.35 eV and work of separation 2.04 J/m², with a bare work function of 3.36 eV for CrSb and Cr–Hg nearest across (its joined cell's furthest atom, of Hg, moved 1.22 Å; less sure, for a rearranged joined cell)"], "bonding": "shortest distance across 2.82 Å (Sb–Hg, the film's atom first); contacts within 1.17 times their covalent radii and 0.7 Å of both atoms' shortest: Sb–Hg 3.9 per nm² at 2.82–3.06 Å, Sb–Tb 11.7 per nm² at 2.97–3.42 Å, Cr–Tb 3.9 per nm² at 3.52–3.69 Å", "magnetism": ["bulk CrSb is antiferromagnetic, with 3.4 µB on Cr, which came lowest from 6 collinear starts in VASP's r²SCAN before it was relaxed, by 107 meV for each magnetic atom; longer and non-collinear orders weren't tried, and the real crystal's may differ", "in our DFT code's spheres, which differ from VASP's, its magnetic atoms nearest the interface have 3.2 to 3.3 µB on Cr, against 3.0 µB on Cr at the bare face; inside the slab they have 3.2 µB on Cr", "CrSb's cells are counted as magnetic ones, and its slab's moments needn't cancel", "with spins started as in the bulk, the joined cell has −24.1 µB, and its parts −19.1"], "moments_of_the_structures_atoms_bohr_magnetons": [-0.05, -0.01, -0.01, 0.0, 0.01, 0.0, -0.02, -0.0, 0.01, -0.0, -0.05, -0.01, -0.01, 0.0, 0.0, 0.0, -0.01, -0.01, 0.0, -0.0, -0.05, -0.01, -0.01, -0.0, 0.0, 0.0, -0.02, -0.0, -0.0, -0.0, -0.05, -0.01, -0.0, -0.0, 0.0, 0.0, -0.01, -0.0, -0.0, -0.0, -3.94, 0.0, 3.07, 0.01, -3.23, 0.01, 3.25, -0.01, -3.31, 0.12, -3.94, 0.0, 3.07, 0.01, -3.23, 0.01, 3.24, -0.01, -3.28, 0.12, -3.94, 0.0, 3.07, 0.01, -3.23, 0.01, 3.24, -0.01, -3.22, 0.12, -3.94, 0.0, 3.07, 0.01, -3.22, 0.01, 3.21, -0.02, -3.16, 0.13, -3.94, 0.0, 3.07, 0.01, -3.22, 0.01, 3.24, -0.01, -3.29, 0.12], "structure": {"cell_A": [[-7.389, 0.0, 0.0], [-3.695, -10.45, 0.0], [0.0, 0.0, 38.4]], "symbols": "Tb Hg Tb Hg Tb Hg Tb Hg Tb Hg Tb Hg Tb Hg Tb Hg Tb Hg Tb Hg Tb Hg Tb Hg Tb Hg Tb Hg Tb Hg Tb Hg Tb Hg Tb Hg Tb Hg Tb Hg Cr Sb Cr Sb Cr Sb Cr Sb Cr Sb Cr Sb Cr Sb Cr Sb Cr Sb Cr Sb Cr Sb Cr Sb Cr Sb Cr Sb Cr Sb Cr Sb Cr Sb Cr Sb Cr Sb Cr Sb Cr Sb Cr Sb Cr Sb Cr Sb Cr Sb", "substrate_atoms": 40, "positions_from_the_learned_potential_A": [[-7.39, -5.24, 6.7], [-5.55, -2.62, 6.67], [-7.39, -2.62, 9.3], [-5.54, -5.23, 9.28], [-7.39, -5.22, 11.91], [-5.54, -2.61, 11.91], [-7.4, -2.61, 14.48], [-5.57, -5.21, 14.61], [-7.23, -5.22, 17.52], [-5.55, -2.53, 16.8], [-3.7, -5.24, 6.7], [-1.85, -2.62, 6.67], [-3.69, -2.62, 9.3], [-1.85, -5.23, 9.28], [-3.69, -5.22, 11.91], [-1.85, -2.61, 11.91], [-3.67, -2.61, 14.48], [-9.22, -5.22, 14.58], [-3.83, -5.21, 17.37], [-1.83, -2.67, 16.91], [-3.7, -0.01, 6.7], [-5.55, -7.85, 6.67], [-7.39, -7.85, 9.3], [-1.85, -0.0, 9.28], [-3.69, 0.0, 11.91], [-5.54, -7.84, 11.91], [-7.41, -7.83, 14.47], [-1.85, -0.02, 14.58], [-3.71, -0.04, 17.37], [-5.55, -7.86, 16.76], [-7.39, -0.01, 6.7], [-9.24, -7.85, 6.67], [-3.69, -7.85, 9.3], [-5.54, -0.0, 9.28], [0.0, 0.0, 11.91], [-9.24, -7.84, 11.91], [-3.66, -7.82, 14.48], [-9.24, -10.41, 14.57], [-3.78, -10.4, 17.36], [-9.22, -7.78, 16.96], [-4.34, -1.2, 31.73], [-5.57, -3.29, 30.37], [-4.34, -1.2, 29.02], [-6.8, -1.2, 27.67], [-4.34, -1.2, 26.32], [-5.57, -3.29, 24.96], [-4.34, -1.2, 23.61], [-6.8, -1.2, 22.26], [-4.34, -1.2, 20.91], [-5.57, -3.29, 19.55], [-8.03, -3.29, 31.73], [-9.27, -5.38, 30.37], [-8.03, -3.29, 29.02], [-3.11, -3.29, 27.67], [-8.03, -3.29, 26.32], [-9.27, -5.38, 24.96], [-8.03, -3.29, 23.61], [-3.11, -3.29, 22.26], [-8.03, -3.29, 20.91], [-9.27, -5.38, 19.55], [-8.03, -7.47, 31.73], [-9.27, -9.56, 30.37], [-8.03, -7.47, 29.02], [-3.11, -7.47, 27.67], [-8.03, -7.47, 26.32], [-9.27, -9.56, 24.96], [-8.03, -7.47, 23.61], [-3.11, -7.47, 22.26], [-8.03, -7.47, 20.91], [-9.27, -9.56, 19.55], [-4.34, -5.38, 31.73], [-5.57, -7.47, 30.37], [-4.34, -5.38, 29.02], [-6.8, -5.38, 27.67], [-4.34, -5.38, 26.32], [-5.57, -7.47, 24.96], [-4.34, -5.38, 23.61], [-6.8, -5.38, 22.26], [-4.34, -5.38, 20.91], [-5.57, -7.47, 19.55], [-4.34, -9.56, 31.73], [-1.88, -1.2, 30.37], [-4.34, -9.56, 29.02], [-6.8, -9.56, 27.67], [-4.34, -9.56, 26.32], [-1.88, -1.2, 24.96], [-4.34, -9.56, 23.61], [-6.8, -9.56, 22.26], [-4.34, -9.56, 20.91], [-1.88, -1.2, 19.55]], "relaxed_positions_A": [[-7.39, -5.24, 6.7], [-5.55, -2.62, 6.67], [-7.39, -2.62, 9.3], [-5.54, -5.23, 9.28], [-7.39, -5.22, 11.91], [-5.54, -2.61, 11.91], [-7.4, -2.61, 14.47], [-5.58, -5.21, 14.68], [-7.3, -5.23, 17.55], [-5.56, -2.55, 16.78], [-3.7, -5.24, 6.7], [-1.85, -2.62, 6.67], [-3.69, -2.62, 9.3], [-1.85, -5.23, 9.28], [-3.69, -5.22, 11.91], [-1.85, -2.61, 11.91], [-3.67, -2.62, 14.47], [-9.22, -5.22, 14.6], [-3.82, -5.23, 17.4], [-1.84, -2.67, 16.88], [-3.7, -0.01, 6.7], [-5.55, -7.85, 6.67], [-7.39, -7.85, 9.3], [-1.85, -0.0, 9.28], [-3.69, 0.0, 11.91], [-5.54, -7.84, 11.91], [-7.42, -7.83, 14.48], [-1.86, -0.03, 14.63], [-3.72, -0.03, 17.39], [-5.55, -7.87, 16.75], [-7.39, -0.01, 6.7], [-9.24, -7.85, 6.67], [-3.69, -7.85, 9.3], [-5.54, -0.0, 9.28], [0.0, 0.0, 11.91], [-9.24, -7.84, 11.91], [-3.66, -7.82, 14.47], [-9.24, -10.41, 14.61], [-3.76, -10.4, 17.38], [-9.25, -7.8, 16.91], [-4.34, -1.19, 31.74], [-5.57, -3.28, 30.39], [-4.34, -1.19, 29.04], [-6.81, -1.19, 27.68], [-4.34, -1.19, 26.33], [-5.57, -3.28, 24.98], [-4.32, -1.19, 23.61], [-6.75, -1.18, 22.25], [-4.33, -1.21, 20.84], [-5.58, -3.33, 19.53], [-8.04, -3.28, 31.74], [-9.27, -5.37, 30.39], [-8.04, -3.28, 29.04], [-3.11, -3.28, 27.68], [-8.04, -3.28, 26.33], [-9.27, -5.37, 24.98], [-8.01, -3.28, 23.61], [-3.06, -3.29, 22.27], [-7.99, -3.28, 20.86], [-9.31, -5.4, 19.73], [-8.04, -7.46, 31.74], [-9.27, -9.55, 30.39], [-8.04, -7.46, 29.04], [-3.11, -7.46, 27.68], [-8.04, -7.46, 26.33], [-9.27, -9.55, 24.98], [-8.01, -7.47, 23.61], [-3.07, -7.46, 22.28], [-7.98, -7.46, 20.88], [-9.28, -9.49, 19.62], [-4.34, -5.37, 31.74], [-5.57, -7.46, 30.39], [-4.34, -5.37, 29.04], [-6.81, -5.37, 27.68], [-4.34, -5.37, 26.33], [-5.57, -7.46, 24.98], [-4.32, -5.37, 23.63], [-6.74, -5.37, 22.29], [-4.33, -5.37, 20.88], [-5.57, -7.42, 19.53], [-4.34, -9.55, 31.74], [-1.88, -1.19, 30.39], [-4.34, -9.55, 29.04], [-6.81, -9.55, 27.68], [-4.34, -9.55, 26.33], [-1.88, -1.19, 24.98], [-4.32, -9.56, 23.62], [-6.75, -9.56, 22.26], [-4.33, -9.53, 20.84], [-1.9, -1.23, 19.58]], "largest_force_eV_per_A": 0.076}, "run_times": ["structure search with the learned potential PET-MAD and D3 (90 atoms): 110 s on 16 vCPUs (Intel Xeon).", "r²SCAN+rVV10 relaxation of a slab in our DFT code, 5 runs (40 to 90 atoms): 43 to 2,784 s each on 16 vCPUs (AMD EPYC, Intel Xeon).", "r²SCAN+rVV10 single point of a slab in our DFT code, 2 runs (90 atoms): 1,241 to 1,389 s each on 60 vCPUs (AMD EPYC, Intel Xeon).", "r²SCAN+rVV10 single point of a slab in our DFT code, 3 runs (40 to 50 atoms): 58 to 310 s each on 16 vCPUs (AMD EPYC, Intel Xeon).", "r²SCAN+rVV10 relaxation of a slab in our DFT code (90 atoms): 4,962 s on 16 vCPUs (AMD EPYC)."]}